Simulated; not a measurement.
{"formula": "Zr5TiRu4", "space_group": "P4/mmm", "property": "magnetic ground state among collinear orders", "method": {"name": "r²SCAN", "program": "dft", "known_error": "On metals with no moment on V to Ni or in an f shell in our tests, it told rightly whether a magnet has a net moment or is an antiferromagnet in 4 of 7, gave moments to 7 of 18 that have no magnetic order, and made weak magnets' moments several times too large. Its competing phases and elements may have used any of our builds. Put on one zero, their energies agreed within 0.13 meV per atom in nine of ten, but about one magnetic run in fifty ended in another state."}, "notes": ["The moments are spins alone, and a site's is that within a sphere whose radius is about 0.4 of its atom's shortest bond.", "r²SCAN can give a metal moments that are too large, or that the real one lacks, and can choose the wrong order."], "caution": "Some of these results are doubtful; see the notes after them.", "structure": {"cell": {"a": 3.272, "c": 16.732}, "sites": [["Zr", "1a", 0, 0, 0], ["Zr", "2g", 0, 0, 0.195], ["Zr", "2g", 0, 0, 0.3892], ["Ti", "1d", 0.5, 0.5, 0.5], ["Ru", "2h", 0.5, 0.5, 0.0973], ["Ru", "2h", 0.5, 0.5, 0.2914]], "relaxed_in": "r²SCAN", "starting_structure": "a calculated one from the Alexandria database"}, "values": {"magnetic_order": "antiferromagnetic", "kind_of_order_is_decided_in_this_method": true, "net_moment_μB_per_formula_unit": 0.0, "site_moments_μB": {"Ti": [1.26, -1.26]}, "list_of_orders": [{"order": "spins opposed in all of the Ti–Ti pairs at 3.26 Å and half at 16.86 Å", "energy_meV_per_magnetic_atom": -93}, {"order": "the ground state's order (spins opposed in all of the Ti–Ti pairs at 3.26 Å and all at 16.86 Å)", "energy_meV_per_magnetic_atom": -93}, {"order": "spins opposed in all of the Ti–Ti pairs at 3.26 Å and none at 16.86 Å", "energy_meV_per_magnetic_atom": -92}, {"order": "spins opposed in half of the Ti–Ti pairs at 3.26 Å and all at 16.86 Å (0.8 μB on Ti)", "energy_meV_per_magnetic_atom": -23}, {"order": "parallel spins (0.2 μB on Ti)", "energy_meV_per_magnetic_atom": 0}]}, "ground_state": {"method": "r²SCAN", "program": "dft", "energy_above_hull_meV_per_atom": 35}, "notes_on_the_results": {"notes": ["By their coarse meshes of k-points, the list's energies can be several meV off.", "Spins are opposed in all of the Ti–Ti pairs at 3.27 Å and in none at 4.63 Å. The spins form alternating (111) layers, 2.3 Å apart.", "This is the lowest state found from nine collinear starts. The list's distances and energies, per Ti, are from rougher runs with fewer k-points, on the structure relaxed from parallel spins. With the two compared states relaxed and with the full k-points, this state lies 113 meV per Ti below parallel spins. The order that is lowest in the list ends 0.1 meV per Ti above this one. The list leaves out further states, from −23 up."]}}